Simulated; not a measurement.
{"subject": "β-Ga₂O₃ with Ge on 2.5% of the Ga sites (9.5×10²⁰ cm⁻³)", "series": ["Dopants on 2.5% of the Ga sites of β-Ga₂O₃ (9.5×10²⁰ cm⁻³)", "Ge on Ga in β-Ga₂O₃"], "host": {"name": "β-Ga₂O₃", "space_group": "C2/m", "conventional_vectors_ang": {"a": [12.256, 0.0, 0.005], "b": [0.0, 3.04, 0.0], "c": [-1.389, 0.0, 5.641]}, "about": "Its lattice was relaxed beforehand in our DFT code, with r²SCAN.", "conduction_edge_at": "Γ", "valence_edge_at": "a point 0.70 Å⁻¹ from Γ"}, "cell": {"about": "One neutral dopant in a periodic cell with the undoped lattice, so the dopants form an ordered array, all of them substitutional, with no pairs, clusters or compensating defects. It doesn't show whether so much can be dissolved, or how much of it would be active in a real sample. In particular, one neutral dopant can't form a negative DX centre by taking another's electron.", "formula": "Ga39O60Ge", "nearest_dopants_apart_ang": 10.6, "vectors_ang": [[4.74, 7.599, 5.643], [-4.74, 7.599, -5.643], [-2.777, 0.0, 11.282]]}, "structure": {"method": "r²SCAN in VASP 6.6.1 (our patched build), on a k-mesh of 3×3×3, through Γ, with our own optimiser. PBEsol first relaxed 12 starts with no symmetry in a cell of 60 atoms: the dopant on each of the 2 distinct sites, and on the best one or two, with its neighbours moved out or in, with a bond broken in either of two ways, and shaken. r²SCAN then relaxed the lowest few there, each with the symmetry that it nearly had, and the best once more with no symmetry and a bond stretched. The lowest, and up to three others that might be lower at this concentration, were then relaxed in this cell. A form with less symmetry is taken only if it's lower by about 0.03 eV. In r²SCAN, a dopant whose valence differs from the replaced atom's began with a moment, and unless one is given lost it, or was lower without it. A hybrid's own relaxation, which wasn't run, might trap a carrier that this leaves free.", "site": "Ga 4i, beside 4 O", "point_group": "m", "keeps_the_site's_symmetry": true, "dopant's_move_ang": 0.01, "bonds_ang": ["O 1.768", "O 1.776", "O 1.776", "O 1.789"], "the_replaced_atom's_bonds_ang": ["O 1.836", "O 1.841", "O 1.841", "O 1.869"], "atoms_near_the_dopant_ang": ["Ge 0.000 0.000 0.000", "O 0.461 0.000 1.707", "O -0.961 -1.468 -0.276", "O -0.961 1.468 -0.276", "O 1.274 0.000 -1.256", "Ga 0.021 3.054 -0.006", "Ga 0.021 -3.054 -0.006", "O 2.836 1.517 0.529", "O 2.836 -1.517 0.530", "Ga 3.231 0.000 -0.618", "O -3.258 0.000 0.528", "Ga 0.098 1.547 2.949", "Ga 0.098 -1.546 2.949", "Ga -2.943 -1.513 -0.639", "Ga -2.943 1.513 -0.639", "O -2.740 0.000 -2.022", "O -0.415 -1.522 -3.037", "O -0.415 1.522 -3.037", "O -1.794 -1.517 2.580", "O -1.794 1.517 2.580", "Ga 1.494 1.550 -2.749", "Ga 1.494 -1.550 -2.749", "O 0.468 -3.041 1.769", "O 0.468 3.042 1.769", "O 1.323 3.036 -1.333", "O 1.323 -3.036 -1.333", "Ga -1.413 0.000 -3.345", "Ga -2.809 0.000 2.312"], "other_forms": [{"energy_over_it_eV": 0.1, "site": "Ga 4i, beside 6 O", "point_group": "m", "keeps_the_site's_symmetry": true, "dopant's_move_ang": 0.02, "bonds_ang": ["O 1.882", "O 1.882", "O 1.885", "O 1.940", "O 1.989", "O 1.989"]}], "notes": ["Another site or form lies close, and the other methods might prefer it."]}, "lattice_strain": {"method": "r²SCAN in VASP 6.6.1 (our patched build): the doped cell's stress, less the undoped cell's and corrected for the plane waves' cutoff and the forces left on its atoms, over the host's stiffness. This is the strain that would free the cell, to first order, averaged over the dopant's orientations. It includes the free carriers' own effect. The bands below are at the undoped lattice, and the gap's further change is the undoped host's under this strain, in r²SCAN.", "known_error": "Against measured lattices, for 17 dopants in Si, Ge, diamond, GaAs, GaSb and two oxides, the median error in the strain over the dopants' density was 0.25 Å³, or 9%, with every sign right, which passed our check. In those oxides, Nb's in SrTiO₃ was 1% too large, and Sn's in In₂O₃ 37% too small. It has no layered host.", "mean_linear_strain_percent": 0.176, "by_axis_percent": {"along a": 0.273, "along b": 0.11, "normal to a and b": 0.146}, "linear_strain_over_the_dopants'_density_ang3": 1.85, "gap's_further_change_eV": -0.043}, "bands": {"method": "Each method is a self-consistent run in VASP 6.6.1 (our patched build) on the structure above, with a Gaussian smearing of 0.08 eV and no spin–orbit coupling. Our own script unfolds its orbitals by projecting them on the host's Bloch states. A doped cell's band edge is where most of the weight of the host's edge state has gone, so the dopant's own states may lie in the gap beyond it. Where the dopant splits degenerate states, an edge or valley is the mean of those that fold onto one k-point of the cell. Changes are from the same cell with no dopant, and an edge's own shift is against the mean potential at the cores of the host's atoms beyond the dopant's neighbours. A share on an atom is that of the weight within all the atoms' spheres. Carriers count as free where over half of their orbital (or 35%, if that gives a whole number of them) lies on the host's few states nearest the edge, or nearly all on its nearest dozen, and the edge itself holds some. Two filled orbitals that share one such state evenly count as one. The plane waves reach 430 eV, with the PAW files Ga_d_GW, Ge_d_GW and O_GW. The undoped host's Fermi surface for that many carriers comes from fine k-meshes of its primitive cell, in the same method, at 0 K, and gives the rigid bands' values. The unfolded band's shift and slope at one pair of k-points then give the values with the dopant, and those with the same carriers in a uniform background in its place. Those points lie away from the array's Bragg planes, on HSE06's surface for the nearest of 0.5, 1, 2 or 3 carriers in the cell. An ordered array also slows an orbital just by mixing in the host's states that it folds nearby, as a random alloy wouldn't. So the slope is divided by that which the same mixture of up to 14 of the nearest would have in the rigid bands. The Fermi level and the edges keep the array's repulsion between those states, except among nearly level ones, whose mean is taken. The optical mass is ne²/ε₀ωp², with ωp unscreened, so a measured plasma edge lies lower by about √ε∞. It has no enhancement by phonons. None of these functionals has the carriers' dynamical screening, which narrows a real doped crystal's gap, and only the hybrid has part of their exchange. The absorption edge is the lowest vertical transition that the carriers don't block, whether or not it's allowed, with no excitons or band tails. The band that holds no carriers is taken to shift as its edge does. The array folds host states near the conduction edge onto each other, and the dopant's self-consistent potential mixes them. The scattering potential is the root-mean-square matrix element between those that first become nearly level, about 1.19 eV from the edge and 0.67 Å⁻¹ apart, times the cell's volume. Where a second band is nearly level at the same wavevector, the mean includes the element with it too, which may be zero by symmetry. In the Born approximation the rate of scattering between them goes as its square. It isn't a mobility, and says nothing of scattering between other states. It's left out where the dopant mixes them strongly with further levels.", "known_error": "The masses missed our check against measured plasma energies: for 10 pairs of host and dopant, HSE06's median error was 32%, and the meta-GGAs' 19 to 34%. In HSE06, Mo in In₂O₃ got no mass, and counts as a miss. P in Ge was within 1%, Sn in In₂O₃ about 10% too light, C in GaAs 45% too heavy, and Nb in SrTiO₃ 65% too light. Two labs' masses for Al in ZnO themselves differ by a factor of 1.8. The rise of the absorption edge, or of the Fermi level over the valence edge, missed our check: for 10 donors in oxides and GaN, HSE06's was always above the measured one, by a median of 0.24 eV, or 82%, and the meta-GGAs' by 0.23 to 0.29 eV. It had the right order in 39 of the 41 pairs of one lab's samples that differ by over 0.05 eV. The gap's narrowing by carriers missed our check: for Si in β-Ga₂O₃ and Zn in GaAs, HSE06 gave only about 12% of that inferred from measurements, and the meta-GGAs about 5%. In our tests on F in ZnO and Al in Si, a cutoff of 620 eV with finer grids moved the meta-GGAs' change of gap, Fermi level and mass by at most 1%. For Al in 54 atoms of Si, a finer k-mesh moved HSE06's by 3%, 1% and under 1%. The array's shape matters. For 147 dopants in two shapes of cell, scaled to one concentration, r²SCAN's change of gap differed by a median of 0.012 eV (28% of it), and for one in ten by over 0.04 eV, or more than its own size. Between two shapes of cell, for 120 donors and acceptors in r²SCAN, the dopant's effect on the Fermi level differed by a median of 0.006 eV (2% of its depth), and for one in ten by over 0.04 eV (9%). Its effect on the mass differed by under 4% of the mass for nine in ten.", "HSE06, a screened hybrid": {"k_mesh": "2×2×2, shifted off Γ", "spin": "It was run without spin.", "outcome": "Each dopant gives 1 free electron to the host's conduction band, or 9.5×10²⁰ cm⁻³.", "undoped_gap_eV": 4.151, "gap_change_eV": -0.168, "conduction_edge": {"shift_eV": -0.199, "weight_kept_percent": 99, "on_the_dopant_percent": 2.4}, "valence_edge": {"shift_eV": -0.031, "weight_kept_percent": 97, "on_the_dopant_percent": 0.0}, "free_electrons": {"with_the_dopant": {"fermi_level_above_the_conduction_edge_eV": 1.061, "fermi_level_above_the_valence_edge_eV": 5.044, "absorption_edge's_rise_eV": 0.902, "optical_mass_in_electron_masses": 0.404, "unscreened_plasma_energy_eV": 1.8}, "undoped_in_a_uniform_background": {"gap_change_eV": -0.108, "fermi_level_above_the_conduction_edge_eV": 1.071, "absorption_edge's_rise_eV": 0.973, "optical_mass_in_electron_masses": 0.403, "unscreened_plasma_energy_eV": 1.8}, "undoped_with_rigid_bands": {"fermi_level_above_the_conduction_edge_eV": 1.044, "absorption_edge's_rise_eV": 1.053, "optical_mass_in_electron_masses": 0.412, "optical_mass_by_axis": {"along a": 0.423, "along b": 0.41, "normal to a and b": 0.404}, "unscreened_plasma_energy_eV": 1.78, "states_at_the_fermi_level_per_eV_cm3": 1.7e+21}}, "band_at_the_fermi_surface": {"slope_over_the_undoped_band's": 1.02, "with_only_the_seven_nearest_put_down_to_the_array": 1.02, "with_the_array's_own_slowing": 1.0, "weight_kept_percent": 97, "on_the_dopant_percent": 3.1, "mostly_in_its_shell": "s", "on_the_replaced_atom_when_undoped_percent": 1.2}, "scattering_potential_for_electrons_eV_ang3": 87.0}, "r²SCAN, a meta-GGA": {"k_mesh": "3×3×3, through Γ", "spin": "It was run without spin.", "outcome": "Each dopant gives 1 free electron to the host's conduction band, or 9.5×10²⁰ cm⁻³.", "undoped_gap_eV": 2.964, "gap_change_eV": -0.073, "conduction_edge": {"shift_eV": -0.104, "weight_kept_percent": 99, "on_the_dopant_percent": 2.4}, "valence_edge": {"shift_eV": -0.031, "weight_kept_percent": 97, "on_the_dopant_percent": 0.0}, "free_electrons": {"with_the_dopant": {"fermi_level_above_the_conduction_edge_eV": 1.035, "fermi_level_above_the_valence_edge_eV": 3.926, "absorption_edge's_rise_eV": 0.964, "optical_mass_in_electron_masses": 0.427, "unscreened_plasma_energy_eV": 1.75}, "undoped_in_a_uniform_background": {"gap_change_eV": -0.012, "fermi_level_above_the_conduction_edge_eV": 1.046, "absorption_edge's_rise_eV": 1.036, "optical_mass_in_electron_masses": 0.425, "unscreened_plasma_energy_eV": 1.76}, "undoped_with_rigid_bands": {"fermi_level_above_the_conduction_edge_eV": 1.043, "absorption_edge's_rise_eV": 1.045, "optical_mass_in_electron_masses": 0.425, "optical_mass_by_axis": {"along a": 0.436, "along b": 0.424, "normal to a and b": 0.416}, "unscreened_plasma_energy_eV": 1.76, "states_at_the_fermi_level_per_eV_cm3": 1.7e+21}, "rigid_bands'_change_with_spin_orbit_coupling": {"fermi_level's_depth_eV": 0.0, "optical_mass_percent": 0}}, "band_at_the_fermi_surface": {"slope_over_the_undoped_band's": 1.0, "with_only_the_seven_nearest_put_down_to_the_array": 0.99, "with_the_array's_own_slowing": 0.98, "weight_kept_percent": 97, "on_the_dopant_percent": 3.2, "mostly_in_its_shell": "s", "on_the_replaced_atom_when_undoped_percent": 1.2}, "scattering_potential_for_electrons_eV_ang3": 80.0}, "TASK, a meta-GGA made for band gaps": {"k_mesh": "3×3×3, through Γ", "spin": "It was run without spin.", "outcome": "Each dopant gives 1 free electron to the host's conduction band, or 9.5×10²⁰ cm⁻³.", "undoped_gap_eV": 4.059, "gap_change_eV": -0.106, "conduction_edge": {"shift_eV": -0.138, "weight_kept_percent": 98, "on_the_dopant_percent": 2.9}, "valence_edge": {"shift_eV": -0.031, "weight_kept_percent": 97, "on_the_dopant_percent": 0.0}, "free_electrons": {"with_the_dopant": {"fermi_level_above_the_conduction_edge_eV": 0.957, "fermi_level_above_the_valence_edge_eV": 4.91, "absorption_edge's_rise_eV": 0.854, "optical_mass_in_electron_masses": 0.441, "unscreened_plasma_energy_eV": 1.73}, "undoped_in_a_uniform_background": {"gap_change_eV": -0.034, "fermi_level_above_the_conduction_edge_eV": 0.976, "absorption_edge's_rise_eV": 0.945, "optical_mass_in_electron_masses": 0.437, "unscreened_plasma_energy_eV": 1.73}, "undoped_with_rigid_bands": {"fermi_level_above_the_conduction_edge_eV": 0.971, "absorption_edge's_rise_eV": 0.974, "optical_mass_in_electron_masses": 0.438, "optical_mass_by_axis": {"along a": 0.456, "along b": 0.433, "normal to a and b": 0.427}, "unscreened_plasma_energy_eV": 1.73, "states_at_the_fermi_level_per_eV_cm3": 1.8e+21}}, "band_at_the_fermi_surface": {"slope_over_the_undoped_band's": 0.99, "with_only_the_seven_nearest_put_down_to_the_array": 0.99, "with_the_array's_own_slowing": 0.96, "weight_kept_percent": 95, "on_the_dopant_percent": 4.3, "mostly_in_its_shell": "s", "on_the_replaced_atom_when_undoped_percent": 1.3}, "scattering_potential_for_electrons_eV_ang3": 100.0}, "LAK, a meta-GGA made for gaps and bonding": {"k_mesh": "3×3×3, through Γ", "spin": "It was run without spin.", "outcome": "Each dopant gives 1 free electron to the host's conduction band, or 9.5×10²⁰ cm⁻³.", "undoped_gap_eV": 3.245, "gap_change_eV": -0.069, "conduction_edge": {"shift_eV": -0.099, "weight_kept_percent": 99, "on_the_dopant_percent": 2.4}, "valence_edge": {"shift_eV": -0.03, "weight_kept_percent": 97, "on_the_dopant_percent": 0.0}, "free_electrons": {"with_the_dopant": {"fermi_level_above_the_conduction_edge_eV": 1.016, "fermi_level_above_the_valence_edge_eV": 4.192, "absorption_edge's_rise_eV": 0.949, "optical_mass_in_electron_masses": 0.428, "unscreened_plasma_energy_eV": 1.75}, "undoped_in_a_uniform_background": {"gap_change_eV": -0.005, "fermi_level_above_the_conduction_edge_eV": 1.026, "absorption_edge's_rise_eV": 1.023, "optical_mass_in_electron_masses": 0.426, "unscreened_plasma_energy_eV": 1.75}, "undoped_with_rigid_bands": {"fermi_level_above_the_conduction_edge_eV": 1.024, "absorption_edge's_rise_eV": 1.026, "optical_mass_in_electron_masses": 0.427, "optical_mass_by_axis": {"along a": 0.436, "along b": 0.425, "normal to a and b": 0.419}, "unscreened_plasma_energy_eV": 1.75, "states_at_the_fermi_level_per_eV_cm3": 1.7e+21}}, "band_at_the_fermi_surface": {"slope_over_the_undoped_band's": 1.0, "with_only_the_seven_nearest_put_down_to_the_array": 0.99, "with_the_array's_own_slowing": 0.98, "weight_kept_percent": 97, "on_the_dopant_percent": 3.1, "mostly_in_its_shell": "s", "on_the_replaced_atom_when_undoped_percent": 1.2}, "scattering_potential_for_electrons_eV_ang3": 80.0}, "agreement": "The methods agree on the number of free carriers. At the undoped lattice the gap narrows in HSE06, r²SCAN, TASK and LAK. Against the rigid bands', the optical mass changes by no more than 8% in HSE06, r²SCAN, TASK and LAK."}, "run_times": ["PBEsol relaxation of a doped cell in VASP, 12 runs (60 atoms): 198 to 410 s each on 8 vCPUs (AMD EPYC).", "r²SCAN relaxation of a doped cell in VASP, 7 runs (60 to 100 atoms): 1,303 to 5,358 s each on 32 vCPUs (AMD EPYC, Intel Xeon).", "r²SCAN bands of the doped cell in VASP (100 atoms): 1,460 s on 32 vCPUs (Intel Xeon).", "r²SCAN bands of the undoped cell in VASP (100 atoms): 1,295 s on 32 vCPUs (AMD EPYC).", "r²SCAN bands of the undoped cell with carriers in a uniform background in VASP (100 atoms): 778 s on 32 vCPUs (Intel Xeon).", "TASK bands of the doped cell in VASP (100 atoms): 1,380 s on 32 vCPUs (AMD EPYC).", "TASK bands of the undoped cell in VASP (100 atoms): 990 s on 32 vCPUs (AMD EPYC).", "TASK bands of the undoped cell with carriers in a uniform background in VASP (100 atoms): 1,483 s on 32 vCPUs (AMD EPYC).", "LAK bands of the doped cell in VASP (100 atoms): 1,092 s on 32 vCPUs (AMD EPYC).", "LAK bands of the undoped cell in VASP (100 atoms): 1,536 s on 32 vCPUs (AMD EPYC).", "LAK bands of the undoped cell with carriers in a uniform background in VASP (100 atoms): 1,179 s on 32 vCPUs (AMD EPYC).", "HSE06 bands of the doped cell in VASP (100 atoms): 13,812 s on 32 vCPUs (Intel Xeon).", "HSE06 bands of the undoped cell in VASP (100 atoms): 15,201 s on 32 vCPUs (AMD EPYC).", "HSE06 bands of the undoped cell with carriers in a uniform background in VASP (100 atoms): 10,836 s on 32 vCPUs (AMD EPYC).", "r²SCAN stress of the doped cell in VASP (100 atoms): 1,584 s on 32 vCPUs (AMD EPYC).", "r²SCAN stress of the undoped cell in VASP (100 atoms): 1,698 s on 32 vCPUs (AMD EPYC)."]}